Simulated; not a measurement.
{"film": "Pt", "face": "Pt(111)", "precursor": "Pt(CH3)2(CO)2", "co_reactants": ["(CH3)3CNH2"], "about": "A calculated cycle of thermal atomic layer deposition (ALD), in growth on one face of the film itself, so it says nothing of nucleation on another material. Its values are calculated, and use a measurement only where they say so. The precursor and the process may never have been tried, and volatility wasn't calculated. * marks an adsorbed species, (g) a gas and (s) a solid. Formulas show which atoms are joined, and no multiple bonds.", "caveat": "In rev-vdW-DF2's tests of this slab with Cl, CO and an adatom, a finer k-mesh than the energies' moved an energy of adsorption by up to 0.02 eV (1.5%), a wider cell (where the site was the same) by 0.03 eV (1.7%), and more held layers by 0.04 eV (2.7%), where the percentages are of those energies' mean size.", "series": ["Thermal ALD on Pt(111) with (CH3)3CNH2, in which the metal's precursor changes", "Thermal ALD on Pt(111) from Pt(CH3)2(CO)2, in which the co-reactant changes", "Thermal ALD from Pt(CH3)2(CO)2 and (CH3)3CNH2, in which the film or its face changes"], "conditions": "Pt(CH3)2(CO)2 at 10 Pa for 2 s, then (CH3)3CNH2 at 100 Pa for 10 s, each followed by 5 s in vacuum.", "method": {"slab": "The slab was cut from the crystal at rev-vdW-DF2's lattice (a = 3.954 Å), and is 6.8 Å thick, with its lowest 50% of atoms held.", "dft": "Plane-wave PAW DFT in our DFT code. Each adsorbed fragment and each step was calculated alone on a slab about 11 to 14 Å wide. Learned potentials proposed poses and paths, and rev-vdW-DF2 gave the structures and the adsorbates' harmonic vibrations. r²SCAN+rVV10, optB88-vdW and RPBE are single points on those. optB88-vdW is close kin to rev-vdW-DF2, so their agreement shows little. RPBE has no dispersion, and can leave a molecule unbound on those structures, which acts as a false barrier to its landing, so its kinetics means little for bulky precursors.", "network": "The steps were listed by rule: the loss of each ligand, the scissions of small fragments, chosen transfers of H and of ligands, and the ways to volatile products. A step outside that list may be faster. A metal complex or silane that any of our cycles doses is taken only in the pose in which it lands, even where a step makes it on the face. Some have a form that is lower by 0.2 to about 2 eV, so such a step can be far too slow. A larger ligand breaks down only by the one or two routes that a rough search with the learned potential PET-MAD found easiest, and takes H in one order. That choice matters: for one Ru precursor, adding other cycles' carbon fragments cut the growth 7 to 600 times, and the precursor's own deposition thousands of times.", "rates": "Harmonic transition-state theory, on the adsorbates' own modes less a saddle's lowest, with those under 50 cm⁻¹ raised to that, and ideal gases with their full entropy. There's no tunnelling, and equivalent paths count once. Diffusion and a molecule's landing in its adsorbed state are assumed to have no barrier. An atom joins or leaves a solid, with no barrier, as a bare adatom. On a flat face a lone one usually lies well above the solid, so the last ligand may leave more easily at a real step or island. A metal atom can also do so with one of the face's O, as at a kink, and in a further run with one halogen. Either can give etching, which may or may not be real. Where DFT's layers of a compound film's own elements, or of Al or Zn, gather into islands, atoms also pass straight between those and the solids, which can speed etching as well as growth, though a step's values are a lone adatom's. Other atoms first have to leave theirs.", "simulation": "Our own mean-field rate equations, with 15 sites a nm² and nothing fitted to measurements, ran from the clean face for up to 100 cycles. Residues can go on building up for thousands, so even a growth that isn't marked as still changing may later fall, or stop. By-products never return, one with a metal, Si or B but no C or H leaves no faster than its vapour pressure in that functional allows (where it isn't also a reactant, and the calculated solids and 100 Pa of O2 can make it up; RPBE's is often many powers of ten above the others', and can give false etching), and the face keeps its structure. In a cycle, residues stay on top and block the face, and a solid that their chemical potentials favour is only noted. The precursor was also run by itself, on the steps that all its cycles on this face share, and once more with its metal's carbides, nitrides, oxides and phosphides free to grow and one atomic layer of the film within reach. Any carbon of its own can also become graphite, with no barrier, in a third such run, and in no other. In those three its own O, and its N except on a nitride, are crowded as its other fragments are. No other solid has a surface of its own, so the model can miss the growth of an oxide that ends a real window. The cycles ended sooner only where they repeated exactly, or were very slow to integrate. Any others are marked as still changing if their deposit varied by over 5% plus 0.005 atoms a nm² in the last 30, unless they swing. A swing's mean can depend on the time steps. Bare foreign adatoms that are under 1e-20 a site name no solid, unless the face also holds islands of them, or bare carbon chains.", "crowding": "A fragment's binding weakens as in DFT's layers of it, or of one with the same two or more atoms other than H, and steeply beyond the densest, which a small cell can make too sharp for a large ligand. Any other, and NH3, is raised by the layer's spreading pressure times its van der Waals footprint, and if it's volatile by at most its binding. Any attraction in DFT's layers is left out, unless single atoms gather into islands. A gas with a calculated vapour pressure counts as volatile above 1e-4 Pa, a sharp switch that can itself start or stop the growth. Only this cycle's own layers lend their curves, so another cycle on this face may crowd the same fragment differently. A molecule that may lie on top of the layer takes almost no room, so one that evaporates slowly can pile up past a layer. A metal complex's saddle is raised as its reactants are, and any other by the mean of its two sides. There are no hydrogen bonds between unlike species, so NH3 and H2O are hindered too much. In 5678 of our rev-vdW-DF2 calculations of a fragment or a saddle in a layer of another, made after this rule was chosen, the mean rise was 0.52 eV, and 0.80 eV by this rule, whose mean error was 0.50 eV (77% of the rises' mean size). 40% of those layers were of O, CO, Cl or F, and 75% on pure metals. A full layer can jam, since a step's products need their whole size in it, which can give a false lack of growth. Growth can be very sensitive to those sizes: making one residue 7% smaller cut one cycle's a hundredfold, and giving fragments that differ only in H their own sizes, in place of one, moved some onsets by over 200 K, in several functionals alike. The model also assumes that H crowds only H, that bare metal atoms crowd only each other, that a co-reactant's own O, N, halogen, Si, B, Al or Zn species crowd only each other (but for O beside a halide or oxide precursor), and that all the rest crowd each other. In DFT's layers those groups do crowd each other. The assumption stands in for a real layer's defects and for reactions on top of it, so the groups' amounts can add up to more than a real face holds. One further run has a single group. Where a layer was calculated in two cells, and its lone fragment binds more strongly in the wider one than in the narrower, that gain is left out, as is any smaller repulsion."}, "checks_against_measurements": ["This model missed our pass mark against published processes (70% of each outcome right, and temperatures within 50 K, better than guessing their median and 75% in order). So did an earlier version, whose cases guided its changes. It ran at its own doses, on flat faces, and is fitted to no case, but wasn't built blind to any. Growth counted, self-limited or not, at any temperature that the paper tried, unless one foreign solid stayed favoured. The figures are rev-vdW-DF2's. Its new cases are too few for a pass. Of 6 processes that grew the metal, it grew it in 3, but all of those are just old cases with one more dose. In 6 that grew an oxide or a nitride, it grew no metal, but nothing else either. For 7 precursors, its temperatures of decomposition were a mean 219 K from the published ones (42% of the absolute temperature; +162 K with its sign), or 120 K (23%; +40 K) if their carbon can become graphite, against 85 K for guessing their median. Many of the published ones are only upper bounds, and one is disputed. On the old cases, which are no test of the changes, it grew the metal in 19 of the 24 that did (RPBE in 4, and rev-vdW-DF2 in 2 if every adsorbate crowds every other), and wrongly in 3 of the 11 that didn't. It was off by 78 K (16%; +58 K) in 18 lowest reported temperatures of growth, against 47 K for guessing, and by 267 K (50%; +255 K) in 8 of decomposition, or 126 K (24%; +37 K) with graphite, against 86 K. Temperatures outside 50 to 650 °C count as those ends, and without graphite 9 of the 15 precursors didn't decompose below 650 °C. Most of the processes that grew the metal burn the ligands of Ru, Rh or Ir, and none confirms the model's growth from a chloride, or of a silicide or an aluminide.", "The model also missed our pass mark on published processes for Co, Cu, Ni, Pt, W and four nitrides, with no silicide or aluminide among them. They were listed beforehand, but the model was then changed after runs on closely related cycles, and a few weren't calculated. In rev-vdW-DF2 it grew the metal in 13 of 15 that did (7 if every adsorbate crowds every other, and 4 in RPBE), though two of those were only a Cu precursor's own decomposition. The count stayed at 13 until more of nitrogen's steps were added, which made it 14, but that came after these results had been seen, so the gain is no test. It grew the metal in just 2 of 12 more that had been set aside as poorer tests. It grew a conducting nitride in 2 of 10 that did, and only from 450 °C. Of 28 that gave an oxide, another nitride or nothing, it wrongly grew the conductor in 11 (4 with that crowding), and nothing in 14. With O₂ or O₃ as the only co-reactant, all 12 processes of Co, Cu, Ni and W really gave oxides, but it gave the metal in 7. It was off by a mean 122 K (23% of the absolute temperature; +89 K with its sign) in 11 lowest reported temperatures of growth, most of all on the nitrides, against 79 K for guessing their median. In 11 temperatures of decomposition, many only bounds and none on Cu or Ni, it was off by 264 K (51%; +264 K), or 135 K (26%; +84 K) with graphite, against 66 K. Those figures count as 650 °C the 2 that didn't grow below that, and the 7 that didn't decompose (1 with graphite).", "Against the tabulated enthalpies of 26 whole reactions of 12 precursors (halides, carbonyls and RuO₄), for each molecule of precursor, the mean absolute error was 1.57 eV (47% of the mean size) in rev-vdW-DF2, 1.59 (47%) in r²SCAN+rVV10, 1.94 (57%) in optB88-vdW and 1.76 (52%) in RPBE. Every one was too far uphill in every method, so the methods' spread doesn't show this error. VASP repeated three of them in all but RPBE, and was a further 0.05 to 0.36 eV uphill (2% to 13% of the error). In rev-vdW-DF2, 93 differences between them of over 0.3 eV (5.1 on average) were 15% off, and 95% had the right sign. So rev-vdW-DF2 missed our pass mark (0.5 eV and 15%). For 3 that burn two precursors' ligands, the mean absolute error was 5.53 eV (8.9% of the mean size) in rev-vdW-DF2, 4.46 (7.1%) in r²SCAN+rVV10, 5.67 (9.1%) in optB88-vdW and 4.88 (7.8%) in RPBE. So rev-vdW-DF2 missed our pass mark (the same).", "Against 15 barriers of small molecules on Ru, Rh, Ir and NiAl, derived from measurements (three are those of functionals that match molecular beams, one of them RPBE), the mean absolute error was 0.41 eV (46% of the mean size) in rev-vdW-DF2, 0.50 (55%) in r²SCAN+rVV10, 0.35 (39%) in optB88-vdW and 0.16 (18%) in RPBE. On average rev-vdW-DF2 put the 7 from the gas 0.56 eV (77%) too low, the 5 splittings on the surface 0.29 eV (31%) too low and the 3 recombinations 0.28 eV (22%) too high. In rev-vdW-DF2, 29 differences between them of over 0.2 eV (0.87 on average) were 58% off, and 86% had the right sign. So rev-vdW-DF2 missed our pass mark (0.2 eV and 25%, with differences under 50% off and 85% right in sign). RPBE met it. Trends between faces are barely tested. No measured case had a halogen, a precursor or a large ligand, or was on Mo or a silicide.", "Against 9 binding energies of H, O and small molecules on Ru, Rh and Ir, derived from measurements, the mean absolute error was 0.33 eV (29% of the mean size) in rev-vdW-DF2, 0.49 (43%) in r²SCAN+rVV10, 0.33 (29%) in optB88-vdW and 0.29 (25%) in RPBE. In rev-vdW-DF2, all of them were too strong. RPBE's error is mostly that of NH₃ and two alkanes, which it binds too weakly or not at all. In rev-vdW-DF2, 7 differences between them of over 0.2 eV (0.61 on average) were 25% off, and 100% had the right sign. So rev-vdW-DF2 missed our pass mark (0.2 eV and 25%, with differences under 50% off and 85% right in sign). Trends between faces are barely tested. No measured case had a halogen, a precursor or a large ligand, or was on Mo or a compound."], "this_network": {"fragments": 82, "steps": {"with a saddle": 134, "with no saddle on their lowest proposed path": 4, "with an estimated top": 2, "left out for want of a value": 1}, "layers": 16, "left_out": ["CH3OH* → CH3* + OH*"]}, "how_steps_are_given": "Each functional's list is the reaction energy and the barrier (electronic, in eV), and log10 of the rate constant per second at 200, 300 and 400 °C. All are for the bare face, and count from reactants that lie apart, so crowding changes them. A rate is the constant times each reactant's coverage, and a landing's is for one site at its dose's pressure. The bonds and the prefactor are rev-vdW-DF2's, and the prefactor goes with the electronic barrier at 300 °C. The lists of fastest steps rank only scissions, chosen transfers and desorption, and not additions or most other reverse steps, which may be faster.", "cycle": {"simulation": "rev-vdW-DF2's at 125 °C", "outcome": "unlimited growth, with solid C favoured", "its last cycle's balance for each Pt atom, to two figures, without traces but with side reactions, which an endless supply of gas can make huge": "Pt(CH3)2(CO)2(g) → Pt(s) + 0.74 C2H2(g) + 2 CO(g) + 1.2 H2(g) + 0.51 CH4(g)", "doubt": "For its gases to leave at 125 °C, the model's crowding has to weaken their binding: C2H2's by at least 1.2 eV. On a real face they may stay, or react in another way.", "route": "One closed route along that cycle's net flows, for one unit of Pt. Others run beside it, so its net reaction needn't be the balance. On balance this route takes up no (CH3)3CNH2.", "net": {"reaction": "Pt(CH3)2(CO)2(g) → Pt(s) + 1/3 C2H2(g) + 2 CO(g) + 4/3 CH4(g)", "electronic energy, and free energy at 200, 300 and 400 °C with each gas at 1 bar, in eV": {"rev-vdW-DF2": [0.72, -1.02, -1.35, -1.67], "r²SCAN+rVV10": [0.78, -0.97, -1.3, -1.62], "optB88-vdW": [0.67, -1.07, -1.4, -1.72], "RPBE": [0.82, -0.93, -1.26, -1.58]}, "agreement": "The functionals agree on the sign at 300 °C, where they differ by up to 0.14 eV, or 11% of its mean size.", "by_other_methods": {"about": "Enthalpy at 298 K, partly from measurement. The gases and the solid's free atoms are in each method, in Gaussians, with rev-vdW-DF2's vibrations. The atoms condense by their elements' measured enthalpies of sublimation (CRC Handbook, 2000), and a compound forms from its elements in rev-vdW-DF2. It has no spin–orbit coupling, whose lowering of a heavy atom would put deposition further downhill. No rate or simulation uses it. Against the tabulated enthalpies of 12 reductions of gaseous halides and oxides by H₂, the mean absolute error was 0.46 eV (20% of the mean size) in ωB97M-V, 0.55 (23%) in ωB97M(2) and 0.35 (15%) in CCSD(T). So ωB97M-V missed our pass mark (0.5 eV and 15%). On the 26 reactions by which the slabs' methods were checked, the mean absolute error was 0.72 eV (21% of the mean size) in ωB97M-V, 0.85 (25%) in ωB97M(2) and 0.32 (9.4%) in CCSD(T). On the 3 that burn ligands, the mean absolute error was 1.68 eV (2.7% of the mean size) in ωB97M-V, 1.68 (2.7%) in ωB97M(2) and 0.32 (2.1%) in CCSD(T) (on the 1 that gave a value). No scored case had Rh or Ir.", "enthalpy_at_25_°C_eV": {"CCSD(T)": -0.12, "ωB97M-V": -0.46, "ωB97M(2)": 0.04}}}, "doses": [{"dose": "Pt(CH3)2(CO)2", "sum": "Pt(CH3)2(CO)2(g) → Pt(s) + 1/3 C2H2(g) + 2 CO(g) + 4/3 CH4(g)", "steps": [{"step": "Pt(CH3)2(CO)2(g) → Pt(CH3)2(CO)2*", "rev-vdW-DF2": [-2.74, 0.0, 3.7, 3.6, 3.6], "r²SCAN+rVV10": [-3.23, 0.0, 3.7, 3.6, 3.6], "optB88-vdW": [-2.74, 0.0, 3.7, 3.6, 3.6], "RPBE": [-1.11, 0.0, 3.7, 3.6, 3.6]}, {"step": "Pt(CH3)2(CO)2* → Pt(CH3)2(CO)* + CO*", "rev-vdW-DF2": [-0.3, 0.1, 12.1, 12.3, 12.5], "r²SCAN+rVV10": [-0.38, 0.07, 12.5, 12.7, 12.7], "optB88-vdW": [-0.23, 0.11, 12.0, 12.2, 12.4], "RPBE": [-0.32, 0.09, 12.3, 12.5, 12.6], "bonds_at_the_saddle": "Pt–C 2.56 Å", "log10_prefactor": 13.2}, {"step": "Pt(CH3)2(CO)* → Pt(CH3)2* + CO*", "rev-vdW-DF2": [-0.24, 0.25, 9.9, 10.4, 10.7], "r²SCAN+rVV10": [-0.27, 0.19, 10.6, 11.0, 11.2], "optB88-vdW": [-0.21, 0.23, 10.1, 10.5, 10.9], "RPBE": [-0.26, 0.27, 9.7, 10.2, 10.6], "bonds_at_the_saddle": "Pt–C 2.80 Å", "log10_prefactor": 12.6}, {"step": "Pt(CH3)2* → Pt(CH3)* + CH3*", "note": "Its lowest proposed path had no saddle. Any further barrier is the height of a pose on that path over the lowest one.", "rev-vdW-DF2": [-0.04, 0.41, 8.5, 9.1, 9.6], "r²SCAN+rVV10": [-0.14, 0.34, 9.2, 9.8, 10.2], "optB88-vdW": [-0.01, 0.45, 8.0, 8.8, 9.3], "RPBE": [0.06, 0.61, 6.4, 7.4, 8.2], "log10_prefactor": 12.8}, {"step": "CO* → CO(g)", "times": "2", "rev-vdW-DF2": [1.92, 1.92, -3.7, -0.2, 2.2], "r²SCAN+rVV10": [2.15, 2.15, -6.1, -2.2, 0.5], "optB88-vdW": [1.82, 1.82, -2.6, 0.7, 2.9], "RPBE": [1.41, 1.41, 1.8, 4.3, 6.0], "log10_prefactor": 16.7}, {"step": "CH3* → CH2* + H*", "times": "2/3", "rev-vdW-DF2": [0.09, 0.7, 5.6, 6.7, 7.5], "r²SCAN+rVV10": [-0.02, 0.63, 6.4, 7.3, 8.0], "optB88-vdW": [0.22, 0.83, 4.2, 5.6, 6.5], "RPBE": [0.28, 0.88, 3.7, 5.2, 6.2], "bonds_at_the_saddle": "C–H 1.54 Å", "log10_prefactor": 12.9}, {"step": "CH2* → CH* + H*", "times": "2/3", "rev-vdW-DF2": [-0.62, 0.18, 12.1, 12.3, 12.4], "r²SCAN+rVV10": [-0.77, 0.08, 13.0, 13.1, 13.1], "optB88-vdW": [-0.5, 0.28, 11.0, 11.3, 11.6], "RPBE": [-0.52, 0.27, 11.2, 11.5, 11.7], "bonds_at_the_saddle": "C–H 1.35 Å", "log10_prefactor": 13.9}, {"step": "Pt(CH3)* + H* → Pt* + CH4*", "note": "Its top is the highest of several saddles.", "rev-vdW-DF2": [0.35, 0.47, 7.8, 8.8, 9.5], "r²SCAN+rVV10": [0.49, 0.62, 6.2, 7.5, 8.4], "optB88-vdW": [0.21, 0.42, 8.3, 9.2, 9.9], "RPBE": [0.16, 0.35, 9.1, 9.8, 10.4], "bonds_at_the_saddle": "Pt–C 2.13 Å, C–H 1.56 Å", "log10_prefactor": 12.9}, {"step": "CH3* + H* → CH4*", "times": "1/3", "rev-vdW-DF2": [0.12, 0.78, 4.8, 6.3, 7.3], "r²SCAN+rVV10": [0.29, 0.86, 3.9, 5.6, 6.8], "optB88-vdW": [0.03, 0.81, 4.5, 6.1, 7.2], "RPBE": [-0.21, 0.77, 4.9, 6.4, 7.5], "bonds_at_the_saddle": "C–H 1.48 Å", "log10_prefactor": 13.2}, {"step": "CH4* → CH4(g)", "times": "4/3", "rev-vdW-DF2": [0.15, 0.15, 11.4, 11.5, 11.6], "r²SCAN+rVV10": [0.21, 0.21, 10.8, 11.0, 11.1], "optB88-vdW": [0.19, 0.19, 11.0, 11.1, 11.2], "RPBE": [-0.11, 0.0, 13.0, 13.1, 13.1], "log10_prefactor": 12.9}, {"step": "2 CH* → C2H2*", "times": "1/3", "note": "Its lowest proposed path had no saddle. Any further barrier is the height of a pose on that path over the lowest one.", "rev-vdW-DF2": [0.65, 1.58, -3.9, -0.9, 1.2], "r²SCAN+rVV10": [0.79, 1.68, -5.0, -1.8, 0.4], "optB88-vdW": [0.61, 1.58, -3.9, -0.9, 1.2], "RPBE": [0.66, 1.61, -4.2, -1.2, 0.9], "log10_prefactor": 13.0}, {"step": "C2H2* → C2H2(g)", "times": "1/3", "rev-vdW-DF2": [2.7, 2.7, -10.9, -6.0, -2.6], "r²SCAN+rVV10": [3.07, 3.07, -14.9, -9.3, -5.4], "optB88-vdW": [2.54, 2.54, -9.2, -4.6, -1.4], "RPBE": [1.91, 1.91, -2.5, 0.9, 3.3], "log10_prefactor": 17.7}, {"step": "Pt* → Pt(s)", "reaction_energy_eV": {"rev-vdW-DF2": -1.16, "r²SCAN+rVV10": -1.13, "optB88-vdW": -1.11, "RPBE": -1.03}}]}]}, "competing_reactions": {"fastest_steps_of_each_reactant_and_ligand": {"Pt(CH3)2(CO)2*": [{"step": "Pt(CH3)2(CO)2* → Pt(CH3)2(CO)* + CO*", "values": "as above"}, {"step": "Pt(CH3)2(CO)2* → Pt(CH3)(CO)2* + CH3*", "rev-vdW-DF2": [-0.27, 0.73, 5.4, 6.6, 7.5], "r²SCAN+rVV10": [-0.44, 0.62, 6.5, 7.6, 8.3], "optB88-vdW": [-0.19, 0.81, 4.5, 5.9, 6.9], "RPBE": [-0.17, 0.99, 2.6, 4.4, 5.6], "bonds_at_the_saddle": "Pt–C 2.30 Å", "log10_prefactor": 13.1}, {"step": "Pt(CH3)2(CO)2* + H* → Pt(CH3)(CO)2* + CH4*", "rev-vdW-DF2": [-0.14, 0.83, 4.7, 6.3, 7.4], "r²SCAN+rVV10": [-0.14, 0.89, 4.0, 5.7, 6.9], "optB88-vdW": [-0.16, 0.85, 4.4, 6.0, 7.2], "RPBE": [-0.38, 0.86, 4.4, 6.0, 7.1], "bonds_at_the_saddle": "Pt–C 2.30 Å, C–H 1.54 Å", "log10_prefactor": 13.6}, {"step": "Pt(CH3)2(CO)2* → Pt(CH3)2(CO)2(g)", "rev-vdW-DF2": [2.74, 2.74, -10.2, -5.3, -1.9], "r²SCAN+rVV10": [3.23, 3.23, -15.4, -9.6, -5.5], "optB88-vdW": [2.74, 2.74, -10.3, -5.3, -1.9], "RPBE": [1.11, 1.11, 7.2, 9.0, 10.3], "log10_prefactor": 18.8}], "(CH3)3CNH2*": [{"step": "(CH3)3CNH2* → CH3C(CH2)(CH3)NH2* + H*", "rev-vdW-DF2": [-0.07, 0.84, 4.7, 6.0, 7.0], "r²SCAN+rVV10": [-0.24, 0.76, 5.5, 6.7, 7.6], "optB88-vdW": [0.04, 0.96, 3.3, 4.9, 6.0], "RPBE": [0.23, 1.12, 1.6, 3.5, 4.8], "bonds_at_the_saddle": "C–H 1.51 Å", "log10_prefactor": 13.4}, {"step": "(CH3)3CNH2* → (CH3)3CNH2(g)", "rev-vdW-DF2": [1.56, 1.56, 1.5, 4.2, 6.1], "r²SCAN+rVV10": [1.82, 1.82, -1.3, 1.9, 4.1], "optB88-vdW": [1.61, 1.61, 1.0, 3.8, 5.7], "RPBE": [0.41, 0.41, 13.0, 13.1, 13.1], "log10_prefactor": 17.9}], "CH3*": [{"step": "CH3* → CH2* + H*", "values": "as above"}, {"step": "CH3* → CH3(g)", "rev-vdW-DF2": [2.28, 2.28, -7.2, -3.2, -0.5], "r²SCAN+rVV10": [2.24, 2.24, -6.8, -2.9, -0.2], "optB88-vdW": [2.25, 2.25, -6.9, -3.0, -0.3], "RPBE": [1.75, 1.75, -1.6, 1.4, 3.5], "log10_prefactor": 16.8}], "CO*": [{"step": "CO* → CO(g)", "values": "as above"}, {"step": "CO* → C* + O*", "rev-vdW-DF2": [1.74, 3.55, -25.0, -18.5, -13.9], "r²SCAN+rVV10": [1.47, 3.54, -24.9, -18.4, -13.8], "optB88-vdW": [1.81, 3.63, -25.8, -19.2, -14.5], "RPBE": [2.13, 3.86, -28.3, -21.2, -16.2], "bonds_at_the_saddle": "C–O 1.90 Å", "log10_prefactor": 12.7}]}, "the_precursor_alone": {"about": "One dose and purge of the precursor on the clean face at 400 °C, in rev-vdW-DF2's simulation.", "gases_given_off_less_taken_up_per_nm2": {"CO(g)": 50000, "H2(g)": 35000, "C2H2(g)": 20000, "CH4(g)": 10000, "CH3(g)": 37, "C2H4(g)": 13}, "left_on_each_nm2": {"C*": 3.7, "C2*": 0.81, "CHC*": 0.075}, "one_of_its_routes": "Pt(CH3)2(CO)2(g) → Pt(s) + 1/2 C2H2(g) + 2 CO(g) + 1/2 H2(g) + CH4(g)", "steps": [{"step": "Pt(CH3)2(CO)2(g) → Pt(CH3)2(CO)2*", "values": "as above"}, {"step": "Pt(CH3)2(CO)2* → Pt(CH3)2(CO)* + CO*", "values": "as above"}, {"step": "Pt(CH3)2(CO)* → Pt(CH3)2* + CO*", "values": "as above"}, {"step": "Pt(CH3)2* → Pt(CH3)* + CH3*", "values": "as above"}, {"step": "CO* → CO(g)", "times": "2", "values": "as above"}, {"step": "CH3* → CH2* + H*", "values": "as above"}, {"step": "CH2* → CH* + H*", "values": "as above"}, {"step": "Pt(CH3)* + H* → Pt* + CH4*", "values": "as above"}, {"step": "CH4* → CH4(g)", "values": "as above"}, {"step": "2 CH* → C2H2*", "times": "1/2", "values": "as above"}, {"step": "C2H2* → C2H2(g)", "times": "1/2", "values": "as above"}, {"step": "2 H* → H2*, with no saddle by assumption", "times": "1/2", "note": "Many starts of H2* fell apart as they relaxed on the learned potential PET-MAD, so the simulation lets it split and rejoin with no saddle, beside any path that has one. DFT didn't test that.", "reaction_energy_eV": {"rev-vdW-DF2": 0.86, "r²SCAN+rVV10": 1.13, "optB88-vdW": 0.69, "RPBE": 0.65}}, {"step": "H2* → H2(g)", "times": "1/2", "rev-vdW-DF2": [0.06, 0.06, 11.6, 11.6, 11.5], "r²SCAN+rVV10": [0.08, 0.08, 11.4, 11.4, 11.3], "optB88-vdW": [0.07, 0.07, 11.5, 11.5, 11.4], "RPBE": [-0.04, 0.0, 12.7, 12.4, 12.3], "log10_prefactor": 12.1}, {"step": "Pt* → Pt(s)", "values": "as above"}]}, "by_thermodynamics": {"about": "Each reactant's most favourable overall reaction by itself or with the film, whatever its rate, among the calculated solids and this network's gases, by rev-vdW-DF2's free energy at 300 °C.", "Pt(CH3)2(CO)2": {"reaction": "Pt(CH3)2(CO)2(g) → Pt(s) + 3/2 C(s) + CO2(g) + 3/2 CH4(g)", "electronic energy, and free energy at 200, 300 and 400 °C with each gas at 1 bar, in eV": {"rev-vdW-DF2": [-2.82, -3.36, -3.47, -3.57], "r²SCAN+rVV10": [-2.94, -3.48, -3.59, -3.69], "optB88-vdW": [-2.75, -3.29, -3.4, -3.5], "RPBE": [-2.19, -2.73, -2.84, -2.94]}, "agreement": "The functionals agree on the sign at 300 °C, where they differ by up to 0.75 eV, or 23% of its mean size."}, "(CH3)3CNH2": {"reaction": "(CH3)3CNH2(g) → 5/4 C(s) + 1/2 N2(g) + 11/4 CH4(g)", "electronic energy, and free energy at 200, 300 and 400 °C with each gas at 1 bar, in eV": {"rev-vdW-DF2": [-0.53, -2.19, -2.48, -2.77], "r²SCAN+rVV10": [-0.49, -2.15, -2.44, -2.73], "optB88-vdW": [-0.62, -2.29, -2.58, -2.87], "RPBE": [-0.92, -2.58, -2.88, -3.17]}, "agreement": "The functionals agree on the sign at 300 °C, where they differ by up to 0.44 eV, or 17% of its mean size."}}, "decomposition_in_the_gas": {"method": "Single points in Gaussian bases in our DFT code, on PBE0-D3(BJ) structures, for the single steps that a search with the learned potential OrbMol-v2 found likeliest. Saddles have transition-state theory's rates, and bonds that break without one a ceiling, from rejoining at every collision. The rates are for 10 Pa of the vapour in 100 Pa of N2, and are forward ones alone, so less is lost where the products rejoin. Surfaces, chains and routes of several steps aren't counted, and can be far faster. Against 5 measured rates of silanes' and aluminium alkyls' eliminations at high pressure, the rates were off by a mean factor of 18.1 in ωB97M-V, 19.8 in PBE0-D3(BJ) and 86.0 in r²SCAN-D4. As free-energy barriers, in ωB97M-V, 8 differences between them of over 0.2 eV (0.68 on average) were 29% off, and 100% had the right sign. So ωB97M-V missed our pass mark (tenfold, with differences under 50% off and 85% right in sign). No transition metal's rate was checked, nor the slowing at low pressure. These rates aren't in the simulation.", "Pt(CH3)2(CO)2": {"fastest_at_400_°C": "Pt(CH3)2(CO)2 → Pt(CH3)2(CO) + CO", "log10 of a ceiling on the calculated channels' forward rate per second at 200, 300 and 400 °C": {"ωB97M-V": [2.3, 4.1, 5.1], "PBE0-D3(BJ)": [1.0, 3.3, 4.6], "r²SCAN-D4": [0.5, 3.0, 4.4], "ωB97M(2)": [1.6, 3.6, 4.8], "CCSD(T)": [2.5, 4.2, 5.2]}}, "(CH3)3CNH2": {"fastest_at_400_°C": "(CH3)3CNH2 → CH3C(CH3)NH2 + CH3", "log10 of a ceiling on the calculated channels' forward rate per second at 200, 300 and 400 °C": {"ωB97M-V": [-17.9, -11.6, -7.0], "PBE0-D3(BJ)": [-16.1, -9.9, -5.6], "r²SCAN-D4": [-13.8, -7.9, -3.9], "ωB97M(2)": [-18.6, -12.3, -7.6], "CCSD(T)": [-18.3, -11.8, -7.1]}}}}, "simulated_growth": {"about": "Simulated every 25 °C. Growth is the metal's atoms a nm² in the last cycle, and counts from 0.15. It's unlimited, as in chemical vapour deposition, if it's over 30 or if a dose of the precursor by itself still deposits over a quarter as much after 200 to 1,900 s of it, on the shared steps, which lack any traps or routes that this cycle's add. That deposit may then still be changing, by tenfold or more. What one reactant deposits otherwise is named at about that share, and etching is a net loss of the metal. Such rates assume an endless supply of gas. Self-limited growth needn't be saturated, since the cycle may clear the residues that stop a reactant by itself. A window is where growth is self-limited, the metal's share of the deposit is within 9 at.% of the film's, the precursor doesn't go on depositing with its residues, and no foreign solid is named. One is named only if it's favoured at the end of every dose (in unlimited growth, of the precursor's), among the elements and the incomplete set of compounds, nearly all binary, that were calculated. The face also has to hold over one atom a nm² of each of its foreign elements, even if only in whole ligands, so a solid may be favoured within a window too. Of several, the one that gains most for each of its atoms is named, though another may be more stable. Wherever growth passed those tests as self-limited, up to five cycles were also run with the precursor's dose 100 times as long, and likewise with that of any co-reactant with Al or Zn. The precursor's part of a deposit is its metal, and that co-reactant's is all the rest. Unless that part was then under 4.5 atoms a nm², or under 7.5 times the usual growth, whole runs followed with the dose 10 and 100 times as long, and one that swings gives its mean. A rise from one length to the next is steep if each usual dose's length adds over 0.15 atoms a nm², and over a quarter of the usual growth. Growth doesn't count as self-limited where that part passes 45 atoms a nm² (80 for the precursor on a metal, with a co-reactant of Si or B, or with one of Al or Zn where the precursor alone deposits under 0.15) with or after a steep rise, even if it then levels off. Where the hundredfold dose gave under 45, but over 13.5 and over 22.5 times the usual growth, a dose 1,000 times as long was run too, which counts only if its own rise is steep. All those runs start from the clean face, which a longer dose can poison sooner, so a rise can be missed. The amounts are given up to 400 °C, and not for the further runs. All four functionals put every checked deposition from a halide, a carbonyl or RuO4 too far uphill, by about half of its enthalpy's mean size, so a lack of growth, or etching, may be false even where they agree.", "doubt": "The precursor's carbon has no sink in the model's main runs, so any that stays shuts the face, and limits the growth by assumption. A lack of deposition by the precursor alone, or a window's upper end, is therefore no sign that it's stable. In the other limit, if its carbon can also become graphite with no barrier, which may be too easy, the precursor alone first goes on depositing at 125 °C in rev-vdW-DF2. Only bare C atoms and chains become graphite, so any other fragments can jam the face, and delay that by over 100 K.", "rev-vdW-DF2": {"outcomes": {"50 to 100 °C": "no growth of Pt, with solid C favoured", "125 to 650 °C": "unlimited growth, with solid C favoured"}, "°C": [100, 150, 200, 250, 300, 350, 400], "Pt in a cycle": [0.07, 1.2, 35, 380, 2200, 560], "Pt from the precursor alone, with no sink for its carbon": [0.071, 1.4, 34, 380, 2500], "Pt from the precursor alone, if its residues can form solids, and its carbon graphite, with no barrier": [0.071, 1.4, 38, 430, 3200, 17000, 66000], "still_changing_in_the_last_cycle": "325 to 550 °C", "earlier_cycles_that_did_grow_where_the_last_doesn't,_if_ten_or_more": {"50 °C": 19}, "C left in broken ligands by its first dose": [10, 11, 11, 11, 9.7], "at_100_°C_where_the_cycles_give_no_growth": {"left_on_each_nm2": {"CH2C*": 5.2, "CH3C*": 0.27, "CH*": 0.11}, "most_limiting_step": "C2H2* → C2H2(g), in the dose and purge of Pt(CH3)2(CO)2. Its barrier on the bare face is 2.70 eV. Made ten times faster both ways, it raises the growth a few cycles later from 0.07 to 0.14, the most of 18 tried that pile up no residue. Over the last 20 of 200 more cycles the mean growth is 0.14 with that haste, and 0.07 without."}}, "r²SCAN+rVV10": {"outcomes": {"50 to 100 °C": "no growth of Pt, with solid C favoured", "125 to 650 °C": "unlimited growth, with solid C favoured"}, "°C": [100, 150, 200, 250, 300, 350, 400], "Pt in a cycle": [0.15, 1.5, 13, 110, 770, 860], "Pt from the precursor alone, with no sink for its carbon": [0.077, 1.4, 6.0, 92, 670, 1900], "Pt from the precursor alone, if its residues can form solids, and its carbon graphite, with no barrier": [0.078, 1.5, 17, 190, 1600, 10000, 52000], "still_changing_in_the_last_cycle": "50 to 75 and 325 to 550 °C", "earlier_cycles_that_did_grow_where_the_last_doesn't,_if_ten_or_more": {"50 °C": 31, "75 °C": 23, "100 °C": 26}, "C left in broken ligands by its first dose": [7.0, 12, 11, 11, 12, 10, 9.3], "at_100_°C_where_the_cycles_give_no_growth": {"left_on_each_nm2": {"CH3C*": 4.4, "CH2C*": 1.8, "H*": 1.5, "CH*": 0.44}, "most_limiting_step": "Pt(CH3)2(CO)2* → Pt(CH2)(CH3)(CO)2* + H*, in the dose and purge of Pt(CH3)2(CO)2. Its barrier on the bare face is 0.72 eV. Made ten times faster both ways, it raises the growth a few cycles later from 0.15 to 0.36, the most of 17 tried that pile up no residue. Over the last 20 of 200 more cycles the mean growth is 0.32 with that haste, and 0.15 without."}}, "optB88-vdW": {"outcomes": {"50 to 100 °C": "no growth of Pt, with solid C favoured", "125 to 650 °C": "unlimited growth, with solid C favoured"}, "°C": [100, 150, 200, 250, 300, 350, 400], "Pt in a cycle": [0.083, 1.4, 79, 930, 5700, 15000, 4800], "Pt from the precursor alone, with no sink for its carbon": [0.12, 3.1, 85, 940, 5900, 22000], "Pt from the precursor alone, if its residues can form solids, and its carbon graphite, with no barrier": [0.12, 3.2, 92, 1000, 6800, 32000, 90000], "still_changing_in_the_last_cycle": "50 to 75 and 350 to 575 °C", "earlier_cycles_that_did_grow_where_the_last_doesn't,_if_ten_or_more": {"50 °C": 14, "75 °C": 74, "100 °C": 35}, "C left in broken ligands by its first dose": [11, 11, 11, 11, 9.9, 6.0], "at_100_°C_where_the_cycles_give_no_growth": {"left_on_each_nm2": {"CH2C*": 5.4}, "most_limiting_step": "None was confirmed. Making 2 CH* → C2H2* ten times faster both ways raises the growth a few cycles later from 0.083 to 0.15, the most of 15 tried that pile up no residue, but that gain fades. Over the last 20 of 200 more cycles the mean growth is 0.092 with that haste, and 0.081 without. No other step was followed so long."}}, "RPBE": {"outcomes": {"50 to 75 °C": "no growth of Pt, with solid C favoured", "100 to 650 °C": "unlimited growth, with solid C favoured"}, "°C": [100, 150, 200, 250, 300, 350, 400], "Pt in a cycle": [0.19, 0.95, 4.8, 67, 100, 380, 1100], "Pt from the precursor alone, with no sink for its carbon": [0.14, 0.5, 1.5, 34, 100, 380, 1100], "Pt from the precursor alone, if its residues can form solids, and its carbon graphite, with no barrier": [0.14, 1.8, 22, 180, 840, 4500, 22000], "still_changing_in_the_last_cycle": "150 to 175 °C", "C left in broken ligands by its first dose": [4.7, 4.4, 3.9, 6.0, 3.0, 3.1, 3.2], "at_75_°C_where_the_cycles_give_no_growth": {"left_on_each_nm2": {"CH*": 4.7}, "most_limiting_step": "2 CH* → C2H2*, in the dose and purge of Pt(CH3)2(CO)2. Its barrier on the bare face is 1.61 eV. Made ten times faster both ways, it raises the growth a few cycles later from 0.051 to 0.16, the most of 13 tried that pile up no residue. Over the last 20 of 200 more cycles the mean growth is 0.17 with that haste, and 0.051 without."}}, "rev-vdW-DF2, if every adsorbate crowds every other": {"50 °C": "no growth of Pt, with solid C favoured", "75 °C": "unlimited growth, with solid C favoured", "100 to 150 °C": "self-limited growth, with solid C favoured", "175 °C": "growth, with solid C favoured; the deposit rises steeply with a longer dose of Pt(CH3)2(CO)2, to several layers", "200 to 650 °C": "unlimited growth, with solid C favoured"}}, "one_simulated_cycle": {"about": "Cycle 100 of rev-vdW-DF2's simulation at 125 °C, on each nm². Only the largest amounts are given.", "doses": [{"dose": "Pt(CH3)2(CO)2", "gases_given_off_less_taken_up": {"CO(g)": 0.39, "Pt(CH3)2(CO)2(g)": -0.2, "H2(g)": 0.18, "C2H2(g)": 0.13, "CH4(g)": 0.1}, "left_after_its_purge": {"CH2C*": 5.2, "CH3C*": 0.16, "CH*": 0.098}}, {"dose": "(CH3)3CNH2", "gases_given_off_less_taken_up": {"H2(g)": 0.067, "C2H2(g)": 0.018}, "left_after_its_purge": {"CH2C*": 5.4}}]}, "simulated_window_up_to_400_°C": {"rev-vdW-DF2": "none", "r²SCAN+rVV10": "none", "optB88-vdW": "none", "RPBE": "none", "agreement": "No functional has one.", "rev-vdW-DF2, if every adsorbate crowds every other": "none", "rev-vdW-DF2, if the steps whose tops weren't found have no barrier": "none"}}